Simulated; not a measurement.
{"formula": "Sr2NiRhO6", "space_group": "I4/m", "property": "altermagnetism and spin splitting", "method": {"name": "r²SCAN+U (U = 2.4 eV on Ni)", "program": "dft", "known_error": "Its classing of a given order agreed with a second analysis for all 137 antiferromagnets in our tests, so it is as sure as the calculated order and structure."}, "notes": ["These values belong to the calculated collinear order, which may well not be the real one, and another order would have others.", "The remaining notes are on the crystal's structure and ground state.", "r²SCAN+U can choose the wrong magnetic order, or give one to a crystal that really has none."], "caution": "The crystal's structure or ground state is in some doubt; see the notes after the results.", "structure": {"cell": {"a": 5.5, "c": 7.932}, "sites": [["Sr", "4d", 0, 0.5, 0.25], ["Ni", "2a", 0, 0, 0], ["Rh", "2b", 0, 0, 0.5], ["O", "4e", 0, 0, 0.257], ["O", "8h", 0.2156, 0.2962, 0]], "relaxed_in": "r²SCAN+U (U = 2.4 eV on Ni)", "starting_structure": "a calculated one from the Alexandria database"}, "values": {"is_altermagnet": false, "largest_spin_moment_within_a_sphere_μB": 1.66}, "ground_state": {"method": "r²SCAN+U", "program": "dft", "energy_above_hull_meV_per_atom": 0, "magnetic_order": "antiferromagnetic"}, "notes_on_the_results": {"notes": ["In the calculated order, spins are opposed in half of the Ni–Rh pairs at 3.89 Å and in none at 3.97 Å. The real crystal's pattern can be another.", "It isn't an altermagnet, since a translation takes one spin's atoms to the other's, which makes the two spins' bands the same at every k-point. None of the orders that were searched is one.", "The remaining notes are on the crystal's structure and ground state.", "In its magnetic order, a distortion shifts atoms by up to 0.04 Å, which is averaged out in the structure that is given.", "The crystal has moments on Rh, which has no U, and in our tests on such compounds the gap in r²SCAN+U was typically a third of HSE06's.", "The ground state leaves out spin–orbit coupling, which is strong on Rh, and can change or remove the moments, and with them the order and any gap."]}}